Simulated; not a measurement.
{"formula": "Sc5O", "space_group": "C2/c", "property": "relaxed structure and formation energy", "method": {"name": "r²SCAN", "program": "dft", "known_error": "On alloys and other crystals with few anions or none in our tests, it missed measured formation enthalpies by 0.05 eV per atom and volumes by 1.5% on average. Its competing phases and elements may have used one too. Put on one zero, their energies agreed within 0.13 meV per atom in nine of ten, but about one magnetic run in fifty ended in another state."}, "notes": ["A learned potential took the relaxation's first steps, and DFT finished it. No distortion of lower symmetry was looked for, except any that an order of spins or orbitals brings, so the crystal may be unstable against one.", "The hull is built from a list of measured and predicted phases of these elements, in the same method. Most of those were relaxed by a learned potential and then loosely by DFT, which in a few left the potential's cell as it was.", "In our tests the cohesive energies of 22 transition metals missed by 0.4 eV per atom on average, and a compound carries its elements' errors in proportion.", "The states at the Fermi level are averaged over about 0.1 eV.", "A label such as Sc1 counts that element's sites, in the structure's order.", "The formation energy is relative to hcp Sc (ferromagnetic in r²SCAN, unlike the real metal; the moments lower it by about 40 meV per atom) and O₂ molecules.", "Our list of phases has no other structure of this formula, so none was compared."], "caution": "Some of these results are doubtful; see the notes after them.", "values": {"formation_energy_eV_per_atom": -0.98, "energy_above_hull_meV_per_atom": 92, "cohesive_energy_eV_per_atom": 4.81, "band_gap_eV": 0.0, "states_at_fermi_level_per_eV_per_atom": 0.85, "unenhanced_sommerfeld_coefficient_mJ_per_K2_per_mol_of_atoms": 1.99, "density_g_per_cm3": 3.27, "volume_Å3_per_atom": 20.38, "magnetic_order": "ferromagnetic", "kind_of_order_is_decided_in_this_method": false, "net_moment_μB_per_formula_unit": 0.8, "dimensions_of_bonding": 3, "is_polar": false, "nearest_neighbours_Å": {"Sc–O": 2.17}, "neighbours": {"Sc1": "2 O at 2.17 Å (155° apart) and 10 Sc at 3.09 to 3.27 Å", "Sc2": "1 O at 2.28 Å and 11 Sc at 3.01 to 3.46 Å", "Sc3": "1 O at 2.24 Å and 11 Sc at 3.01 to 3.66 Å", "O": "6 Sc (2 at 2.17, 2 at 2.24 and 2 at 2.28 Å) [OSc₆ octahedron, angles 83 to 97°]"}, "lowest_mixture_of_other_formulas": [{"formula": "Sc", "share_of_atoms": 0.722}, {"formula": "Sc2O3", "space_group": "Ia-3", "share_of_atoms": 0.278, "formation_energy_eV_per_atom": -3.857, "structure_is_from": "the Materials Project"}], "energy_above_that_mixture_meV_per_atom": 92}, "structure": {"cell": {"a": 8.593, "b": 7.701, "c": 8.46, "beta": 119.12}, "sites": [["Sc", "4e", 0, 0.0614, 0.25], ["Sc", "8f", 0.0366, 0.2875, 0.9598], ["Sc", "8f", 0.2098, 0.4331, 0.3473], ["O", "4a", 0, 0, 0]], "relaxed_in": "r²SCAN", "before_relaxation": {"source": "a calculated one from the Alexandria database", "space_group": "C2/c", "cell": {"a": 8.64, "b": 7.672, "c": 8.51, "beta": 119.23}, "sites": [["Sc", "4e", 0, 0.0621, 0.25], ["Sc", "8f", 0.0386, 0.2888, 0.96], ["Sc", "8f", 0.2103, 0.4305, 0.3484], ["O", "4a", 0, 0, 0]]}}, "notes_on_the_results": {"notes": ["The magnetic order is undecided, since a rougher run with opposed spins, which are slight within the atomic spheres, ended near or below parallel spins and wasn't followed up. DFT often gives a metal weak moments that the real one lacks, so this one's may not be real."]}, "run_times": {"relaxation_and_ground_state": ["The learned potential PET-MAD, first guess at the structure, which DFT may not use (12 atoms): 12 s on 4 vCPUs (AMD EPYC).", "r²SCAN single point, 2 runs (12 atoms): 15 s (180 k-points, light settings) and 25 s (36 k-points, spin-polarised) on 4 vCPUs (AMD EPYC).", "r²SCAN single point, 10 runs (12 atoms): from 8 s (384 k-points) to 63 s (180 k-points, spin-polarised, light settings) on 16 vCPUs (AMD EPYC), summing to 4.4 min.", "r²SCAN relaxation, 2 runs (12 atoms): 20 s (384 k-points, 4 steps) and 49 s (180 k-points, spin-polarised, 5 steps) on 16 vCPUs (AMD EPYC).", "r²SCAN single point with band energies (12 atoms, 384 k-points, bands at 288 k-points, spin-polarised): 58 s on 16 vCPUs (AMD EPYC).", "Together these used 1.8 vCPU-hours."]}}